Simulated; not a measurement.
{"formula": "LiSr2PuO6", "space_group": "P2_1/c", "property": "electric field gradients and quadrupole couplings", "method": {"name": "r²SCAN+U (U = 1 eV on Pu)", "program": "dft", "known_error": "In our tests on 74 crystals, none a known magnet or with a U, 83 quadrupole couplings lay typically 10% from the measured ones, but small ones can be far off, and in four salts with nearly degenerate d orbitals Fe's Mössbauer splittings were mostly 1.6 to 3 times too large."}, "notes": ["The gradients are for atoms at rest. Vzz is the tensor's principal value of largest size. A coupling is the size of eQVzz/h, for the isotope's tabulated quadrupole moment Q (Stone, IAEA, INDC(NDS)-0833, 2021). A site's number counts its element's sites in the structure's order.", "Spin–orbit coupling is left out, which can move the gradients at and beside Pu. In our tests it moved some heavy elements' by next to nothing, and Bi's in Bi₂Se₃ by over half.", "The gradients are those of the magnetic state, whose order, uneven filling of the orbitals or slight distortion can give a site a gradient or an asymmetry that the structure's symmetry forbids. Where it makes a site's atoms differ, the largest is given. An NQR line leaves out the hyperfine field of that order, which would split it.", "The remaining notes are on the crystal's structure and ground state.", "With spin–orbit coupling a gap in r²SCAN+U is usually too narrow, so it needn't be nearer the real one than the gap without.", "r²SCAN+U can choose the wrong magnetic order, or give one to a crystal that really has none."], "caution": "Some of these results are doubtful; see the notes after them.", "values": {"sites": {"Li": {"Vzz_1e21_V_per_m2": -0.027, "asymmetry": 0.79, "Vzz_axis": "at 19° to its shortest bond (to O)", "isotope": "7Li", "quadrupole_coupling_size_MHz": 0.026, "highest_NQR_line_MHz": 0.014}, "Sr": {"Vzz_1e21_V_per_m2": -4.07, "asymmetry": 0.6, "isotope": "87Sr", "quadrupole_coupling_size_MHz": 30.0, "highest_NQR_line_MHz": 4.85}, "Pu": {"Vzz_1e21_V_per_m2": null}, "O1": {"Vzz_1e21_V_per_m2": 4.45, "asymmetry": 0.25, "isotope": "17O", "quadrupole_coupling_size_MHz": 2.75, "highest_NQR_line_MHz": 0.816}, "O2": {"Vzz_1e21_V_per_m2": 4.53, "asymmetry": 0.25, "isotope": "17O", "quadrupole_coupling_size_MHz": 2.8, "highest_NQR_line_MHz": 0.83}, "O3": {"Vzz_1e21_V_per_m2": 4.55, "asymmetry": 0.13, "isotope": "17O", "quadrupole_coupling_size_MHz": 2.82, "highest_NQR_line_MHz": 0.843}}}, "structure": {"cell": {"a": 5.769, "b": 5.802, "c": 9.916, "beta": 125.41}, "sites": [["Li", "2a", 0, 0, 0], ["Sr", "4e", 0.2416, 0.0374, 0.7481], ["Pu", "2d", 0.5, 0, 0.5], ["O", "4e", 0.188, 0.2017, 0.464], ["O", "4e", 0.2605, 0.7238, 0.46], ["O", "4e", 0.3326, 0.0185, 0.2595]], "relaxed_in": "r²SCAN+U (U = 1 eV on Pu)", "starting_structure": "a calculated one from the Alexandria database"}, "ground_state": {"method": "r²SCAN+U", "program": "dft", "energy_above_hull_meV_per_atom": 0, "magnetic_order": "antiferromagnetic", "kind_of_order_is_decided_in_this_method": false}, "notes_on_the_results": {"notes": ["In 10²¹ V/m², Vzz comes out as −4.73 (asymmetry 0.89) at Pu. That isn't given as a value, since the f shell may be partly filled, and this calculation can't be relied on for which of its orbitals are filled.", "Where the asymmetry is near 1, Vzz's sign and axis say little.", "The remaining notes are on the crystal's structure and ground state.", "The ground state's moments on plutonium are the spins alone, without the orbital moments that spin–orbit coupling brings. The real moments on plutonium, and their order, may be quite different, or they may vanish.", "The magnetic order is undecided, since the lowest states are too close to rank with confidence.", "The gap depends on the order: in r²SCAN+U and on the same k-points, another state, with a net moment of 1.0 μB per formula unit, has a gap that is 0.12 eV narrower.", "The electrons with a U may settle in several states, and this is the lowest that a search found in this cell."]}, "run_times": {"this_property": ["r²SCAN+U single point with electric field gradients (20 atoms, 150 k-points, spin-polarised): 51 s on 16 vCPUs (Intel Xeon)."]}}